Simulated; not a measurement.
{"formula": "Sc3CO2", "space_group": "Immm", "property": "plasma frequency and Fermi velocity", "method": {"name": "r²SCAN", "program": "The DFT code and BoltzTraP2 26.3.1", "known_error": "In our tests on 28 metals, its plasma frequencies missed the measured ones by 13% in the median and were mostly too high, most of all in the magnets Fe and FeSn, at 1.7 and 2.6 times the measured."}, "notes": ["BoltzTraP2 interpolated the bands from 454 irreducible k-points. The sums over the Fermi surface are at 300 K, without spin–orbit coupling. The plasma frequency is Drude's, unscreened. All electrons are taken to have one mean free path λ, which isn't calculated. Correlations that make electrons heavier are left out."], "structure": {"cell": {"a": 3.204, "b": 4.502, "c": 9.614}, "sites": [["Sc", "2a", 0, 0, 0], ["Sc", "4i", 0, 0, 0.3391], ["C", "2d", 0.5, 0, 0.5], ["O", "4j", 0.5, 0, 0.1668]], "relaxed_in": "r²SCAN", "starting_structure": "a calculated one from the Alexandria database"}, "values": {"plasma_frequency_eV": 4.78, "rms_fermi_velocity_1e5_m_per_s": 6.76, "resistivity_times_mean_free_path_1e-16_ohm_m2": 14.9, "lowest_plasma_frequency_eV": 4.4, "highest_plasma_frequency_eV": 5.2, "resistivity_times_mean_free_path_along_best_axis_1e-16_ohm_m2": 13.1, "resistivity_times_mean_free_path_along_worst_axis_1e-16_ohm_m2": 16.9}, "ground_state": {"method": "r²SCAN", "program": "dft", "energy_above_hull_meV_per_atom": 0, "magnetic_order": "none"}, "notes_on_the_results": {"notes": ["The plasma frequency is 5.20 eV along b, 4.71 along c and 4.40 along a, with a root mean square of 4.78. On their own k-mesh, these sums have 0.22 states per eV and atom at the Fermi level.", "The resistivity times λ is 13.1 × 10⁻¹⁶ Ω m² along b, 15.1 along c and 16.9 along a, with a harmonic mean of 14.9."]}, "run_times": {"this_property": ["r²SCAN single point with band energies, 3 runs (6 atoms, 576 k-points): from 11 s (bands at 188 k-points) to 16 s (bands at 454 k-points) on 4 vCPUs (AMD EPYC), summing to 38 s.", "BoltzTraP2, band interpolation and Boltzmann transport, 2 runs (6 atoms, 3 bands): 8 s (188 irreducible k-points) and 8 s (454 irreducible k-points) on 4 vCPUs (AMD EPYC).", "Together these used 3.6 vCPU-minutes."]}}